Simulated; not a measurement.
{"formula": "ZrCu2Zn3", "space_group": "P6_3/mmc", "property": "Bader charges", "method": {"name": "r²SCAN, with Bader's analysis of the density", "program": "our DFT code", "known_error": "In our tests on over 100 crystals, our DFT code's and VASP's mean charges of an element differed by 0.01 e in the median, and by about 0.3 e at most, in perchlorates, where our DFT code's match a calculation with all the electrons."}, "notes": ["A Bader charge is not an oxidation state: in a salt it's usually smaller, and in an alloy it also counts how the atoms share the space.", "Our own script averages the atoms' charges, and gives any maximum of the density on a bond between two like atoms of a non-metal or metalloid to those atoms.", "Electrons between the atoms, as in an electride, count as an atom's unless the density has a maximum there."], "caution": "The crystal's structure or ground state is in some doubt; see the notes after the results.", "structure": {"cell": {"a": 4.171, "c": 11.657}, "sites": [["Zr", "2b", 0, 0, 0.25], ["Cu", "4f", "1/3", "2/3", 0.1361], ["Zn", "2a", 0, 0, 0], ["Zn", "4f", "1/3", "2/3", 0.5901]], "relaxed_in": "r²SCAN", "starting_structure": "a calculated one from the Alexandria database"}, "values": {"mean_charges_e": {"Zr": 1.57, "Cu": -0.64, "Zn": -0.1}, "mean_basin_volumes_Å3": {"Zr": 14.5, "Cu": 15.2, "Zn": 14.3}}, "ground_state": {"method": "r²SCAN", "program": "our DFT code", "energy_above_hull_meV_per_atom": 45, "magnetic_order": "none"}, "notes_on_the_results": {"notes": ["The remaining notes are on the crystal's structure and ground state.", "Another structure of this formula, one from Alexandria in space group P6/mmm, lies 43 meV per atom below the crystal."]}, "run_times": {"this_property": ["Our DFT code, r²SCAN single point with Bader charges (12 atoms, 720 k-points): 63 s on 4 vCPUs (Intel Xeon)."]}}